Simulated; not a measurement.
{"formula": "Ag3Mn3VS8", "space_group": "R-3m", "property": "electric field gradients and quadrupole couplings", "method": {"name": "r²SCAN", "program": "dft", "known_error": "In our tests on 74 crystals, none a known magnet or with a U, 83 quadrupole couplings lay typically 10% from the measured ones, but small ones can be far off, and in four salts with nearly degenerate d orbitals Fe's Mössbauer splittings were mostly 1.6 to 3 times too large."}, "notes": ["The gradients are for atoms at rest. Vzz is the tensor's principal value of largest size. A coupling is the size of eQVzz/h, for the isotope's tabulated quadrupole moment Q (Stone, IAEA, INDC(NDS)-0833, 2021). A site's number counts its element's sites in the structure's order.", "The gradients are those of the magnetic state, whose order, uneven filling of the orbitals or slight distortion can give a site a gradient or an asymmetry that the structure's symmetry forbids. Where it makes a site's atoms differ, the largest is given. An NQR line leaves out the hyperfine field of that order, which would split it.", "The remaining notes are on the crystal's structure and ground state.", "Without a U, r²SCAN can turn an insulating sulfide or selenide with moments into a metal, as r²SCAN did GaV₄S₈ in our tests, though most such metals had no gap in HSE06 either.", "r²SCAN can give a metal moments that are too large, or that the real one lacks, and can choose the wrong order."], "caution": "Some of these results are doubtful; see the notes after them.", "structure": {"cell": {"a": 7.053, "c": 19.017}, "sites": [["Ag", "9d", 0.5, 0, 0.5], ["Mn", "9e", 0.5, 0, 0], ["V", "3a", 0, 0, 0], ["S", "6c", 0, 0, 0.2599], ["S", "18h", 0.1653, 0.8347, 0.0704]], "relaxed_in": "r²SCAN", "starting_structure": "a calculated one from the Alexandria database"}, "values": {"sites": {"Ag": {"Vzz_1e21_V_per_m2": -2.12, "asymmetry": 0.15}, "Mn": {"Vzz_1e21_V_per_m2": -0.28, "asymmetry": 0.63, "isotope": "55Mn", "quadrupole_coupling_size_MHz": 2.23, "highest_NQR_line_MHz": 0.628}, "V": {"Vzz_1e21_V_per_m2": -3.36, "asymmetry": 0.0, "Vzz_axis": "along c", "isotope": "51V", "quadrupole_coupling_size_MHz": 4.22, "highest_NQR_line_MHz": 0.905}, "S1": {"Vzz_1e21_V_per_m2": 1.42, "asymmetry": 0.0, "isotope": "33S", "quadrupole_coupling_size_MHz": 2.38, "highest_NQR_line_MHz": 1.19}, "S2": {"Vzz_1e21_V_per_m2": -6.89, "asymmetry": 0.0, "isotope": "33S", "quadrupole_coupling_size_MHz": 11.6, "highest_NQR_line_MHz": 5.78}}}, "ground_state": {"method": "r²SCAN", "program": "dft", "energy_above_hull_meV_per_atom": 33, "magnetic_order": "ferromagnetic"}, "notes_on_the_results": {"notes": ["By Löwdin's projections, V's d orbitals hold 3.60 electrons, and dxy + dx²−y² − (dxz + dyz)/2 − dz² is −0.23, with z along the axis of Vzz. These counts move charge from anions to cations, so they compare only between sites with like neighbours, and to about 0.03 electron. A positive imbalance makes Vzz more positive, but uneven p orbitals, which aren't counted, often outweigh it.", "At Ag, Mn, S1 and S2, a coarser mesh of k-points may change the gradient by up to a quarter, or by 0.04 × 10²¹ V/m² where it is small.", "The remaining notes are on the crystal's structure and ground state.", "The V ions lie on a symmetry axis and, by a rough count from the net moment, may have their d level partly filled, and no run started from a Jahn–Teller distortion that alternates from ion to ion. So r²SCAN could have missed a gap that needs such a distortion, or an order of the orbitals or charges."]}, "run_times": {"this_property": ["r²SCAN single point with electric field gradients, 2 runs (15 atoms, spin-polarised): 28 s (7×7×7 k-mesh) and 43 s (9×9×9 k-mesh) on 16 vCPUs (AMD EPYC).", "r²SCAN single point (15 atoms, 392 k-points, spin-polarised): 42 s on 16 vCPUs (AMD EPYC).", "Together these used 30 vCPU-minutes."]}}